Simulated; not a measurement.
{"formula": "Hf3Co6Si2", "space_group": "Im-3m", "property": "orbital make-up of the electronic states", "method": {"name": "r²SCAN, with Löwdin's projections of the states", "program": "our DFT code", "known_error": "In our tests on 61 crystals, our DFT code and VASP agreed within 0.05 eV on a centre and 1 point on a share nine times in ten, but another choice of orbitals often changes a share by 10 to 60% of itself, and typically moves a centre by 0.1 eV, or by 0.3 for an early metal's d and 0.7 for a metal's p."}, "notes": ["Our DFT code projects the states on free atoms' orbitals, made orthogonal by Löwdin's method, and our own script averages over energy, so counts and shares are approximate.", "A shell's centre is the mean energy of the middle 80% of its filled states, over all its element's atoms, and its marks are the means around their 10% and 90% points. Its count includes its share of the bonds, so a formally empty shell has one too.", "Energies are from the Fermi level, and states are counted down to −12 eV, or −17 for Hf 5d and Si 3p. A shell may have gaps between its marks, so its centre is a mean and needn't be a level. Weight in a distant band can pull a mark far out, and the centre too.", "Densities of states are of both spins, and are converged to about 5%, except beside narrow peaks and in dips. Those at the Fermi level are averaged over about 0.1 eV, so beside a steep edge they take in its tail.", "The rest of the states lies in shells that aren't named, such as most elements' outer s, or in no orbital, as between the atoms. Most metals' empty p shells aren't projected on, so their neighbours' counts and shares take in part of that weight.", "These states are calculated without spin–orbit coupling, which would split Hf 5d.", "The remaining notes are on the crystal's structure and ground state.", "r²SCAN puts the magnetic metals Cr, Fe and Co too low in energy beside many of their compounds, so one that has been made can seem unstable, most of all where that element is among its competing phases.", "r²SCAN can give a metal moments that are too large, or that the real one lacks, and can choose the wrong order."], "values": {"filled_shells": {"Hf 5d": {"electrons_per_atom": 3.2, "centre_eV": -2.6, "lower_mark_eV": -6.1, "upper_mark_eV": -0.5}, "Co 3d": {"electrons_per_atom": 7.9, "centre_eV": -2.35, "lower_mark_eV": -4.3, "upper_mark_eV": -0.7}, "Si 3p": {"electrons_per_atom": 3.1, "centre_eV": -4.29, "lower_mark_eV": -6.4, "upper_mark_eV": -1.2}}, "states_at_the_fermi_level_per_eV_per_atom": 0.7, "mean_states_per_eV_per_atom_in_ranges_from_the_fermi_level": {"−1.5 to 0 eV": 1.02, "−0.3 to 0 eV": 0.93, "0 to 0.3 eV": 0.85, "0 to 1.5 eV": 0.71}, "shares_at_the_fermi_level_percent": {"Co 3d": 67, "Hf 5d": 22, "Si 3p": 5, "the rest": 7}, "states_at_the_fermi_level_per_eV_per_atom_of_its_element": {"Hf 5d": 0.56, "Co 3d": 0.85, "Si 3p": 0.17}}, "structure": {"cell": {"a": 8.364}, "sites": [["Hf", "12e", 0.2805, 0, 0], ["Co", "24h", 0, 0.3403, 0.3403], ["Si", "8c", 0.25, 0.25, 0.25]], "relaxed_in": "r²SCAN", "starting_structure": "a calculated one from the Alexandria database"}, "ground_state": {"method": "r²SCAN", "program": "our DFT code", "energy_above_hull_meV_per_atom": 52, "magnetic_order": "ferromagnetic"}, "notes_on_the_results": {"notes": ["Within 1.5 eV of the Fermi level the density of states, per eV and atom and averaged over about 0.1 eV, is highest (2.04) at the lower end of that range. Within 1.5 eV of the Fermi level it is lowest (0.51) at +0.60 eV."]}, "run_times": {"this_property": ["Our DFT code, r²SCAN single point with density of states (22 atoms, 6×6×6 k-mesh, 11×11×11 k-mesh for the density of states, spin-polarised): 2.0 min on 16 vCPUs (Intel Xeon)."]}}